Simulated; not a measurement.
{"formula": "Ba3Dy2P4S16", "space_group": "Pbcn", "property": "the band gap in LAK, TASK, mTASK or HLE17, semilocal stand-ins for a hybrid", "method": {"name": "a meta-GGA made for gaps, starting from the crystal as relaxed in r²SCAN", "program": "VASP 6.6.1", "settings": {"functional": "mTASK"}, "run_in": "mTASK", "in_general": "Each meta-GGA is self-consistent on the ground state's structure and magnetic order, without spin–orbit coupling. Against measured gaps, our mean signed errors for s–p semiconductors and for insulators over 4.5 eV were: TASK +0.1 and −0.5 eV, mTASK +0.4 and +0.5, LAK −0.2 and −2.4, HLE17 −0.3 and −1.7, and r²SCAN −0.6 and −2.5. All were low for oxides with empty d shells, and TASK averaged −0.7 in oxides and fluorides. VASP gives the levels, and our own scripts find the band edges. Any check in GPAW calls Libxc through a wrapper of our own for LAK and HLE17, and makes some of its PAW files afresh.", "caveats": ["Our PAW files hold the 4f electrons of Dy in the core, as those of a trivalent ion, so its 4f moments and levels are left out unless a method treats that shell by name."]}, "structure": {"cell": {"a": 19.276, "b": 10.348, "c": 12.7}, "sites": [["Ba", "4c", 0, 0.117, 0.25], ["Ba", "8d", 0.2271, 0.2106, 0.6083], ["Dy", "8d", 0.0733, 0.372, 0.8875], ["P", "8d", 0.1025, 0.4954, 0.1399], ["P", "8d", 0.131, 0.0632, 0.9515], ["S", "8d", 0.0166, 0.388, 0.0992], ["S", "8d", 0.0322, 0.1201, 0.9149], ["S", "8d", 0.0685, 0.3206, 0.6696], ["S", "8d", 0.1469, 0.07, 0.1121], ["S", "8d", 0.15, 0.1145, 0.3941], ["S", "8d", 0.1517, 0.4341, 0.2694], ["S", "8d", 0.1673, 0.4949, 0.5144], ["S", "8d", 0.1915, 0.2087, 0.8861]], "relaxed_in": "r²SCAN", "starting_structure": "a measured one from the Crystallography Open Database"}, "values": {"band_gap_in_mTASK_in_eV": 3.77, "excess_of_the_least_direct_gap_over_the_band_gap_in_mTASK_in_eV": 0}, "notes_on_the_results": {"notes": ["Band gap in mTASK, by VASP, on the structure that r²SCAN gave: 3.77 eV, direct, at a point near k = (0, 0, 0.17). Here k is in the reciprocal axes of the conventional cell.", "Band gap in r²SCAN itself, by our DFT code in the ground state: 2.74 eV, indirect, from Γ to a point near k = (0.03, 0.27, 0.27)."]}, "run_times": {"this_calculation": ["VASP, mTASK ground state and band-edge search (100 atoms, 4 k-points): 5.0 h on 60 vCPUs (AMD EPYC)."]}}